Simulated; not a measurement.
{"formula": "Sm2Ti2O7", "space_group": "Fd-3m", "property": "infrared spectrum", "method": {"name": "r²SCAN, from the harmonic vibrations at Γ and the Born charges", "program": "our DFT code", "known_error": "In our tests of r²SCAN on 200 measured infrared and Raman lines of 41 crystals, half of the frequencies were within 1.6% and nine in ten within 7%, soft ones worst, but no intensity was compared with a measurement; none of those tests used our PAW files with 4f in the core."}, "notes": ["By symmetry, the optical modes are A1g + Eg + 4T2g, seen in Raman spectra alone; 7T1u, seen in infrared spectra alone; and 3A2u + 3Eu + 2T1g + 4T2u, seen in neither.", "Only a few kinds of bond are examined in naming a mode's motion, so it may also stretch others.", "The lines are at their harmonic, transverse frequencies, and a negative one is imaginary. Stability away from Γ wasn't calculated. Intensities are areas, averaged over directions and for a mole of the formula as it's written. A relative one has the largest as 100, and is null where symmetry forbids the line. Only the main shares of the kinetic energy are given.", "The remaining notes are on the crystal's structure and ground state.", "A real form can lie above another if it is made at high pressure or temperature. DFT can also misrank two forms, as r²SCAN puts rutile above anatase, and hcp Co above bcc.", "Sm is calculated as trivalent, with its 4f electrons held in the core, so their moment and levels are left out. Its PAW file is pslibrary's, regenerated with an added f projector that was set by agreement with VASP.", "Sm's empty 4f level may really lie below the conduction band, and narrow the gap.", "The gap in r²SCAN is usually too narrow, unless a real 4f level lies inside it."], "caution": "Some of these results are doubtful; see the notes after them.", "values": {"infrared_active_lines": 7, "strongest_line_cm-1": null, "as_calculated_for_the_unstable_structure": {"strongest_line_cm-1": 18, "its_intensity_km_per_mol": 6037, "total_intensity_km_per_mol": 19332, "highest_polar_longitudinal_frequency_cm-1": 703, "lines": [{"frequency_cm-1": -35, "symmetry": "T2u", "relative_intensity": null, "raman_active": false, "kinetic_energy": "Ti 87%"}, {"frequency_cm-1": 18, "symmetry": "T1u", "relative_intensity": 100, "raman_active": false, "kinetic_energy": "Ti 83%", "motion": "stretches Ti–O"}, {"frequency_cm-1": 29, "symmetry": "T2u", "relative_intensity": null, "raman_active": false, "kinetic_energy": "Sm 87%"}, {"frequency_cm-1": 76, "symmetry": "Eu", "relative_intensity": null, "raman_active": false, "kinetic_energy": "Sm 95%"}, {"frequency_cm-1": 110, "symmetry": "T1u", "relative_intensity": 65, "raman_active": false, "kinetic_energy": "Sm 71%, O 28%"}, {"frequency_cm-1": 164, "symmetry": "T1u", "relative_intensity": 77, "raman_active": false, "kinetic_energy": "O 56%, Sm 41%"}, {"frequency_cm-1": 194, "symmetry": "Eu", "relative_intensity": null, "raman_active": false, "kinetic_energy": "O 82%, Ti 18%"}, {"frequency_cm-1": 256, "symmetry": "T1u", "relative_intensity": 14, "raman_active": false, "kinetic_energy": "O 94%"}, {"frequency_cm-1": 266, "symmetry": "A2u", "relative_intensity": null, "raman_active": false, "kinetic_energy": "Sm 71%, O 23%"}, {"frequency_cm-1": 277, "symmetry": "T1g", "relative_intensity": null, "raman_active": false, "kinetic_energy": "O 100%"}, {"frequency_cm-1": 284, "symmetry": "T2u", "relative_intensity": null, "raman_active": false, "kinetic_energy": "O 100%"}, {"frequency_cm-1": 315, "symmetry": "T2g", "relative_intensity": null, "raman_active": true, "kinetic_energy": "O 100%"}, {"frequency_cm-1": 328, "symmetry": "Eg", "relative_intensity": null, "raman_active": true, "kinetic_energy": "O 100%"}, {"frequency_cm-1": 348, "symmetry": "T1u", "relative_intensity": 46, "raman_active": false, "kinetic_energy": "Ti 60%, O 39%", "motion": "stretches Ti–O"}, {"frequency_cm-1": 348, "symmetry": "A2u", "relative_intensity": null, "raman_active": false, "kinetic_energy": "O 42%, Ti 30%, Sm 28%"}, {"frequency_cm-1": 421, "symmetry": "A2u", "relative_intensity": null, "raman_active": false, "kinetic_energy": "Ti 64%, O 35%"}, {"frequency_cm-1": 444, "symmetry": "T1u", "relative_intensity": 14, "raman_active": false, "kinetic_energy": "O 86%"}, {"frequency_cm-1": 449, "symmetry": "T2g", "relative_intensity": null, "raman_active": true, "kinetic_energy": "O 100%"}, {"frequency_cm-1": 458, "symmetry": "Eu", "relative_intensity": null, "raman_active": false, "kinetic_energy": "Ti 77%, O 18%", "motion": "stretches Ti–O"}, {"frequency_cm-1": 505, "symmetry": "A1g", "relative_intensity": null, "raman_active": true, "kinetic_energy": "O 100%"}, {"frequency_cm-1": 515, "symmetry": "T1g", "relative_intensity": null, "raman_active": false, "kinetic_energy": "O 100%", "motion": "stretches Ti–O"}, {"frequency_cm-1": 521, "symmetry": "T1u", "relative_intensity": 4, "raman_active": false, "kinetic_energy": "O 69%, Ti 29%", "motion": "stretches Ti–O"}, {"frequency_cm-1": 547, "symmetry": "T2u", "relative_intensity": null, "raman_active": false, "kinetic_energy": "O 100%", "motion": "stretches Ti–O"}, {"frequency_cm-1": 594, "symmetry": "T2g", "relative_intensity": null, "raman_active": true, "kinetic_energy": "O 100%"}, {"frequency_cm-1": 757, "symmetry": "T2g", "relative_intensity": null, "raman_active": true, "kinetic_energy": "O 100%", "motion": "stretches Ti–O"}]}}, "structure": {"origin_choice": 2, "cell": {"a": 10.231}, "sites": [["Sm", "16c", 0, 0, 0], ["Ti", "16d", 0.5, 0.5, 0.5], ["O", "8a", 0.125, 0.125, 0.125], ["O", "48f", 0.4235, 0.125, 0.125]], "relaxed_in": "r²SCAN", "starting_structure": "a calculated one from the Materials Project"}, "ground_state": {"method": "r²SCAN", "program": "our DFT code", "energy_above_hull_meV_per_atom": 28, "magnetic_order_without_4f_moments": "none"}, "notes_on_the_results": {"notes": ["No line or strength counts as a value, since the structure is unstable.", "The Born charges, as means over directions and each element's atoms, are 4.08 for Sm, 6.50 for Ti and −3.02 for O. A line's dipole needn't follow from the mean Born charges, since their principal values run from −4.85 to −1.87 for O. A flat surface's strongest phonon polariton, at which the permittivity is −1, lies at 655 cm⁻¹, and most of its motion is that of lines of higher frequency than the one at 18 cm⁻¹.", "An imaginary frequency means that in r²SCAN the crystal would distort along that vibration. Moving the atoms along the vibration at 35i cm⁻¹ would lower the space group to I-42d, R32 or Ima2, or further, depending on how its components are combined.", "The polar mode at 18 cm⁻¹ is so soft that a small error in the forces would move it far.", "The remaining notes are on the crystal's structure and ground state.", "The crystal lies 28 meV per atom above another structure of this formula, one built by analogy with a form of Tm₂Ti₂O₇, in space group P2_1."]}, "run_times": {"this_property": ["Our DFT code, r²SCAN DFPT Γ-point phonons, permittivity and Born charges with their ground state (22 atoms, 4×4×4 k-mesh, 4×4×4 k-mesh for the field's response in a reduced basis): 3.3 min on 16 vCPUs (AMD EPYC)."]}}